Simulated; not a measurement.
{"formula": "Sr2PdPuO6", "space_group": "R-3", "property": "magnetic ground state among collinear orders", "method": {"name": "r²SCAN+U (U = 1 eV on Pu)", "program": "dft", "known_error": "Our tests don't give its error for the magnetic order of a compound of Np or Pu, and it can choose the wrong order, or give one to a crystal that really has none."}, "notes": ["The moments are spins alone, and a site's is that within a sphere whose radius is about 0.4 of its atom's shortest bond.", "The values with spin–orbit coupling rest on a further run, with no atom moved and the spins started along c. All the others leave it out. A small change in an actinide's spin doesn't show that the coupling matters little.", "The moments on plutonium are the spins alone, without the orbital moment, which opposes the spin and is usually as large or larger. The real moments on plutonium, and their order, may be quite different, or they may vanish.", "With spin–orbit coupling a gap in r²SCAN+U is usually too narrow, so it needn't be nearer the real one than the gap without."], "caution": "Some of these results are doubtful; see the notes after them.", "values": {"magnetic_order": "ferromagnetic", "kind_of_order_is_decided_in_this_method": false, "net_moment_μB_per_formula_unit": 4.0, "magnetisation_T": 0.34, "site_moments_μB": {"Pd": 0.1, "Pu": 3.43}, "with_spin_orbit": {"sizes_of_spin_moments_μB": {"Pu": 3.24}, "net_spin_moment_μB_per_formula_unit": 3.83}, "without_it_on_the_same_k_points": {"sizes_of_spin_moments_μB": {"Pu": 3.43}, "net_spin_moment_μB_per_formula_unit": 4.0}, "list_of_orders": [{"order": "spins opposed in 2/3 of the Pu–Pu pairs at 5.76 Å", "energy_meV_per_magnetic_atom": -0.8}, {"order": "spins opposed in 1/3 of the Pu–Pu pairs at 5.76 Å", "energy_meV_per_magnetic_atom": -0.2}, {"order": "parallel spins", "energy_meV_per_magnetic_atom": 0}, {"order": "spins opposed in all of the Pu–Pu pairs at 5.76 Å", "energy_meV_per_magnetic_atom": 1.0}]}, "structure": {"cell": {"a": 5.872, "c": 13.959}, "sites": [["Sr", "6c", 0, 0, 0.2446], ["Pd", "3a", 0, 0, 0], ["Pu", "3b", 0, 0, 0.5], ["O", "18f", 0.0175, 0.4385, 0.7486]], "relaxed_in": "r²SCAN+U (U = 1 eV on Pu)", "starting_structure": "a calculated one from the Open Quantum Materials Database"}, "ground_state": {"method": "r²SCAN+U", "program": "dft", "energy_above_hull_meV_per_atom": 51}, "notes_on_the_results": {"notes": ["By their coarse meshes of k-points, the list's energies can be several meV off.", "The crystal's relaxation began in space group P-1 with 10 atoms in the primitive cell, and ended within 0.03 Å of the higher symmetry of space group R-3.", "The magnetic order is undecided, since the lowest states are too close to rank with confidence. One of them has opposed spins and no net moment, and the values are for another.", "This is the lowest state found from four collinear starts. The list's distances and energies, per Pu, are from rougher runs with fewer k-points, on the structure relaxed from parallel spins. With the two compared states relaxed and with the full k-points, the best other state lies 0.1 meV per Pu higher. The gap depends on the order: in r²SCAN+U and on the same k-points, another state, with opposed spins and no net moment, has a gap that is 0.07 eV wider. In the rougher runs, an opposed order at −0.2 meV per Pu has a gap in r²SCAN+U that is 0.33 eV wider than parallel spins'.", "The electrons with a U may settle in several states, and this is the lowest that a search found in this cell."]}}